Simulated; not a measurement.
{"formula": "Rb2GdInO4", "space_group": "P-3m1", "property": "magnetic ground state among collinear orders", "method": {"name": "r²SCAN", "program": "dft", "known_error": "On compounds whose moments are Gd's in our tests, it told rightly whether a magnet has a net moment or is an antiferromagnet in 74 of 88, and gave a net moment to 14 of the 68 antiferromagnets. Its competing phases and elements may have used any of our builds. Put on one zero, their energies agreed within 0.13 meV per atom in nine of ten, but about one magnetic run in fifty ended in another state."}, "notes": ["The moments are spins alone, and a site's is that within a sphere whose radius is about 0.4 of its atom's shortest bond.", "The gap of an oxide of Zn, Cd, In or tetravalent Sn in r²SCAN is often half the real one.", "The nearest spins form triangles, whose three spins can't all be opposed. So a non-collinear order, which this search leaves out, may be lower."], "caution": "Some of these results are doubtful; see the notes after them.", "structure": {"cell": {"a": 3.448, "c": 12.891}, "sites": [["Rb", "2d", "1/3", "2/3", 0.2561], ["Gd", "1a", 0, 0, 0], ["In", "1b", 0, 0, 0.5], ["O", "2d", "1/3", "2/3", 0.5841], ["O", "2d", "1/3", "2/3", 0.9071]], "relaxed_in": "r²SCAN", "starting_structure": "a calculated one from the Open Quantum Materials Database"}, "values": {"magnetic_order": "antiferromagnetic", "kind_of_order_is_decided_in_this_method": true, "net_moment_μB_per_formula_unit": 0.0, "site_moments_μB": {"Gd": [6.85, -6.85]}, "list_of_orders": [{"order": "spins opposed in 2/3 of the Gd–Gd pairs at 3.45 Å, 2/3 at 5.97 Å and none at 12.89 Å", "energy_meV_per_magnetic_atom": -4.5}, {"order": "the ground state's order (spins opposed in 2/3 of the Gd–Gd pairs at 3.45 Å, 2/3 at 5.97 Å and all at 12.89 Å)", "energy_meV_per_magnetic_atom": -4.5}, {"order": "spins opposed in 2/3 of the Gd–Gd pairs at 3.45 Å, 1/3 at 5.97 Å and none at 12.89 Å", "energy_meV_per_magnetic_atom": -4.5}, {"order": "spins opposed in 1/3 of the Gd–Gd pairs at 3.45 Å, 2/3 at 5.97 Å and none at 12.89 Å", "energy_meV_per_magnetic_atom": -2.3}, {"order": "parallel spins", "energy_meV_per_magnetic_atom": 0}]}, "ground_state": {"method": "r²SCAN", "program": "dft", "energy_above_hull_meV_per_atom": 17}, "notes_on_the_results": {"notes": ["By their coarse meshes of k-points, the list's energies can be several meV off.", "Spins are opposed in 2/3 of the Gd–Gd pairs at 3.45 Å. The spins form alternating (011) layers, 2.9 Å apart.", "This is the lowest state found from six collinear starts. The list's distances and energies, per Gd, are from rougher runs with fewer k-points, on the structure relaxed from parallel spins. With the full k-points, and relaxed only where that promised a gain, this state lies 4.5 meV per Gd below parallel spins. Relaxing this order promised next to no gain, so its structure is the one to which the parallel start relaxed. The list leaves out further states, from 0.0 up."]}}